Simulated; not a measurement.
{"formula": "Hg3S2F2", "space_group": "I2_13", "property": "Seebeck coefficient against doping and temperature", "of": {"carriers": "holes"}, "method": {"name": "Boltzmann equation at a constant relaxation time, on r²SCAN's bands with spin–orbit coupling", "program": "The DFT code and BoltzTraP2 26.3.1", "known_error": "In our only tests with gaps over 1 eV in r²SCAN, on three oxides and TiCoSb, whose gaps reach 2.2 eV, it fell short of all 14 measured coefficients, typically by a third."}, "notes": ["BoltzTraP2 interpolated the bands from 80 k-points that symmetry leaves distinct, and misses further points near the edges by about 1 meV.", "Each mass is that of one parabolic band with as many holes and the same conductivity or Seebeck coefficient.", "While one sign of carrier conducts, the coefficient depends on how the relaxation time changes with energy, and not on its length. The second set of values has scattering in proportion to the density of states, which in doped crystals missed measurements by more, nearly always falling short, and sometimes had the wrong sign.", "Doping only moves the Fermi level in the static crystal's bands, which is crude at 10²¹ per cm³. Phonon drag and polarons are left out, and whether the crystal can be so doped or so heated isn't calculated.", "The remaining notes are on the crystal's structure and ground state.", "The gap in r²SCAN is typically 20 to 30% too narrow, by our tests."], "caution": "Some of these results are doubtful; see the notes after them.", "structure": {"cell": {"a": 8.183}, "sites": [["Hg", "12b", 0.3278, 0, 0.25], ["S", "8a", 0.2887, 0.2887, 0.2887], ["F", "8a", 0.033, 0.033, 0.033]], "relaxed_in": "r²SCAN", "starting_structure": "a measured one from the Crystallography Open Database"}, "values": {"net_doping_per_cm3": [1e+18, 1e+19, 1e+20, 1e+21], "seebeck_coefficient_microvolt_per_K": {"300 K": [759, 561, 362, 164], "600 K": [808, 609, 411, 211], "900 K": [839, 641, 442, 243]}, "seebeck_coefficient_with_scattering_by_density_of_states_microvolt_per_K": {"300 K": [741, 543, 345, 149], "600 K": [798, 599, 401, 202], "900 K": [833, 635, 436, 238]}, "conductivity_over_relaxation_time_1e18_per_ohm_m_s": {"300 K": [0.0062, 0.062, 0.61, 5.5], "600 K": [0.004, 0.04, 0.4, 3.7], "900 K": [0.003, 0.03, 0.3, 2.8]}, "fermi_level_below_the_valence_band_top_eV": {"300 K": [-0.18, -0.12, -0.06, 0.01], "600 K": [-0.41, -0.29, -0.17, -0.04], "900 K": [-0.65, -0.47, -0.29, -0.11]}, "conductivity_mass_in_electron_masses": {"300 K": [4.5, 4.6, 4.6, 5.1], "600 K": [7.0, 7.0, 7.0, 7.6], "900 K": [9.5, 9.5, 9.5, 10]}, "seebeck_mass_in_electron_masses": {"300 K": [7.8, 7.8, 7.8, 6.9], "600 K": [5.7, 5.7, 5.7, 5.3], "900 K": [4.8, 4.8, 4.8, 4.6]}, "highest_power_factor_over_relaxation_time_1e10_W_per_m_K2_s": {"300 K": 15, "600 K": 17, "900 K": 17}, "doping_at_that_power_factor_per_cm3": {"300 K": 8e+20, "600 K": 1e+21, "900 K": 1e+21}, "seebeck_coefficient_at_that_power_factor_microvolt_per_K": {"300 K": 187, "600 K": 211, "900 K": 243}, "gap_of_these_bands_eV": 2.39}, "ground_state": {"method": "r²SCAN", "program": "dft", "energy_above_hull_meV_per_atom": 0, "magnetic_order": "none"}, "notes_on_the_results": {"notes": ["The bands have a gap of 2.39 eV, against a gap of 2.42 eV without spin–orbit coupling.", "Within 0.3 eV of their top, the valence bands have maxima at N (one valley, in one spin–orbit branch), at N (6 valleys, in one spin–orbit branch, 0.01 eV lower), at N (6 valleys, 0.10 eV lower), at H (one valley, in one spin–orbit branch, 0.15 eV lower) and further off at other points. Valleys with a barrier of under 15 meV between them count as one. Where the coupling parts the spins, a valley that is named for a point may lie beside it.", "The highest power factor is sought among the dopings of 10¹⁷ to 10²¹ per cm³ that give the coefficient the carriers' own sign, and leave the Fermi level within 0.5 eV of the gap. At 600 and 900 K it is still rising at one of those limits."]}, "run_times": {"this_property": ["r²SCAN+SOC single point with band energies, 3 runs (14 atoms, 32 k-points): from 18 s (bands at 11 k-points) to 64 s (bands at 87 k-points) on 16 vCPUs (Intel Xeon), summing to 1.9 min.", "BoltzTraP2, band interpolation and Boltzmann transport (14 atoms, 24 bands, 80 irreducible k-points): 5 s on 4 vCPUs (AMD EPYC).", "BoltzTraP2, band interpolation and search for valleys (14 atoms, 24 bands, 80 irreducible k-points): 2 s on 4 vCPUs (AMD EPYC).", "Together these used 31 vCPU-minutes."]}}